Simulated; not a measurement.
{"what": "The passage of one Sn atom through monolayer GaSe with no defect.", "series": ["Metals through monolayer GaSe with no defect (the metal changes)", "Sn through openings in monolayer GaSe (the opening changes)", "Sn through sheets with no defect (the sheet changes)"], "method": "Plane-wave PAW DFT in our DFT code, with a smooth cutoff about 450 eV, Gaussian smearing of 0.01 eV, a dipole correction and a search for lower electronic states at each minimum and top. Structures, and every value that names no other method, are from r²SCAN+rVV10 on Γ alone, at its own lattice constant. The values of HSE06+rVV10, rev-vdW-DF2, RPBE are single points at those structures, and not their own minima or saddles. HSE06's rVV10 has our DFT code's own fitted damping. RPBE has no dispersion. Each value under energies includes the change that r²SCAN+rVV10 gave on a Γ-centred 3×3 k-mesh. The periodic cell is neutral, with one guest, and the sheet free-standing, with no substrate, metal film or field. Energies are static, with no zero-point or thermal terms, and with collinear spin and no spin–orbit coupling.", "search": "The learned potential PET-MAD-S 1.6 proposed the structures: it dropped the atom on up to ten spots of each face (or of one, where they're alike) and put it at 16 random places in the sheet, all within 2.8 Å of the cell's middle, and relaxed 9 ways through, of which 3 had their minima relaxed in DFT. The minima and tops given here were then relaxed in r²SCAN+rVV10, with every atom free and the cell fixed, the tops by a climbing elastic band. The atom was also dropped on any of the usual sites that those lacked in r²SCAN+rVV10 itself. The path is the lowest over all those hops, which may be joined through copies by symmetry. Hops that looked far lower than the highest weren't climbed. No path was tried on which the atom stays behind in place of one of the sheet's, so a lower route may exist.", "lab_check": "The barriers are unchecked, as we found no measured one for a metal's passage through a known opening. Against related measurements, mostly on supported sheets or bulk crystals, r²SCAN+rVV10 missed two of our marks. Taking a top under the free atom's energy plus 0.3 eV as passable, it gave 4 of 5 reported outcomes (3 of them inferred with DFT's help), but not the only one that was blocked, Au at bilayer silica. For K on graphene it gave a binding 46% (0.46 eV) stronger, and a height just over 7% lower, than those on graphite, against marks of 25% and 7%. It met our marks on 6 bond lengths in graphene's holes (1.2% off on average; 4 are EXAFS fits of N-doped carbon powders) and on adatoms' sites and magnetism (5 of 6 right, but not Co's site).", "known_errors": "The search can miss a lower path or minimum. A second one, with other random starts and twice the effort, moved 5 of 58 random cases' barriers by over 0.1 eV: one down by 0.4 eV (53%), and four up by 8 to 14%. Another learned potential led DFT to a barrier over 0.1 eV lower in 2 of 27 (by 4 to 5%), and to such a deeper minimum in 1 of 28 (by 7% of its binding). Cells about twice as large moved 10 barriers by 0.05 eV on average (1.5% of their mean, but 45% of the smallest), and their binding energies by up to 7%, though the cases that depend most on the k-mesh weren't among them. In 4 cases VASP, on the same structures, differed by up to 0.02 eV in the barrier (at most 8%) and up to 0.13 eV in the binding energy (29% of that one).", "definitions": "A minimum counts if the guest has pulled none of the sheet's atoms from its place, or else only where no other was found. A landing is the lowest such one that an atom dropped from that side relaxed into, which can lie within the sheet, or at which the proposed paths stopped at over 2.9 Å from the middle on that side, if the way from there has the same top. A barrier is the path's top over that landing, so it leaves out the energy to get away again afterwards. The binding energy is the free atom's and the empty sheet's, less that of the deepest minimum that counts, which needn't lie on the path. A height is over the sheet's middle plane, as that lies about the atom. The solid metal is β-Sn. An atom is out of its place if it has lost over half of its bonds or, except at a landing, if the guest has taken its site. Such exchanges weren't searched for, and can lie much deeper.", "doubts": ["Some of these results are doubtful; see the notes after them."], "empty_sheet": {"cell": "Ga32Se32", "unstrained_lattice_constant_A": 3.751, "faces_are_alike": true, "widest_straight_channel_radius_to_the_nuclei_A": 2.17, "cell_moment_muB": {"r²SCAN+rVV10": 0.0, "HSE06+rVV10": 0.0, "rev-vdW-DF2": 0.0, "RPBE": 0.0}, "highest_filled_and_lowest_empty_level_from_the_upper_vacuum_eV": {"r²SCAN+rVV10": [-6.15, -3.47], "HSE06+rVV10": [-6.45, -3.37]}}, "free_atom_moment_muB": {"r²SCAN+rVV10": 2.0, "HSE06+rVV10": 2.0, "rev-vdW-DF2": 2.0, "RPBE": 2.0}, "outcome": "In r²SCAN+rVV10 the cell's moment is 2 μB at the upper landing and 0 at the top, so the barrier assumes that the spin changes freely on the way.", "energies": {"barrier_from_above_eV": {"r²SCAN+rVV10": 1.36, "HSE06+rVV10": 1.05, "rev-vdW-DF2": 1.39, "RPBE": 1.82}, "binding_energy_eV": {"r²SCAN+rVV10": 0.84, "HSE06+rVV10": 0.84, "rev-vdW-DF2": 0.88, "RPBE": 0.41}, "top_over_the_free_atom_eV": {"r²SCAN+rVV10": 0.52, "HSE06+rVV10": 0.21, "rev-vdW-DF2": 0.51, "RPBE": 1.41}, "deepest_minimum_over_the_solid_metal_eV": {"r²SCAN+rVV10": 2.55}, "top_over_the_solid_metal_eV": {"r²SCAN+rVV10": 3.91}}, "agreement": {"barrier_from_above": "The 4 functionals span 0.77 eV (57% of r²SCAN+rVV10's value), and agree on the sign.", "binding_energy": "The 4 functionals span 0.47 eV (56% of r²SCAN+rVV10's value), and agree on the sign.", "top_over_the_free_atom": "The 4 functionals span 1.20 eV (231% of r²SCAN+rVV10's value), and agree on the sign."}, "rates": {"about": "log₁₀ of the passages a second of an atom at the upper landing, by Arrhenius's law with an assumed, and not calculated, attempt frequency of 10¹³ per second. It leaves out getting away on the far side, and the atom's leaving by easier ways.", "at_100_C": {"r²SCAN+rVV10": -5.4, "HSE06+rVV10": -1.2, "rev-vdW-DF2": -5.8, "RPBE": -11.6, "spread_in_decades": 10.4}, "at_400_C": {"r²SCAN+rVV10": 2.8, "HSE06+rVV10": 5.1, "rev-vdW-DF2": 2.6, "RPBE": -0.6, "spread_in_decades": 5.8}}, "landing_from_above": {"height_A": 4.97, "nearest_neighbours_A": {"Se": [2.73]}, "guest_hirshfeld_moment_muB": 1.51, "guest_bader_charge_e": 0.12, "largest_move_of_a_sheet_atom_A": 0.13, "cell_moment_muB": {"r²SCAN+rVV10": 2.0, "HSE06+rVV10": 2.0, "rev-vdW-DF2": 2.0, "RPBE": 2.0}, "highest_filled_and_lowest_empty_level_from_the_upper_vacuum_eV": {"r²SCAN+rVV10": [-4.37, -3.62], "HSE06+rVV10": [-4.53, -3.57]}}, "top_of_the_path": {"height_A": 0.0, "nearest_neighbours_A": {"Se": [2.68, 2.68], "Ga": [2.75, 2.75, 2.91, 2.91]}, "guest_hirshfeld_moment_muB": 0.0, "guest_bader_charge_e": 0.41, "sheet_bonds_opened": ["Ga–Se from 2.46 to 3.62 Å", "Ga–Se from 2.46 to 3.62 Å"], "largest_move_of_a_sheet_atom_A": 1.14, "cell_moment_muB": {"r²SCAN+rVV10": 0.0, "HSE06+rVV10": 0.0, "rev-vdW-DF2": 0.0, "RPBE": 0.0}, "highest_filled_and_lowest_empty_level_from_the_upper_vacuum_eV": {"r²SCAN+rVV10": [-5.15, -3.68], "HSE06+rVV10": [-5.35, -3.54]}, "energy_of_bending_the_sheet_alone_eV": 3.52}, "path": {"about": "From above to below, in r²SCAN+rVV10, without the finer mesh. Energies count from the landing from above, and the images' include the smearing's entropy.", "steps": [{"minimum_eV": 0.0, "height_A": 4.97, "nearest_neighbours_A": {"Se": [2.73]}}, {"hop": "climbed", "top_eV": 1.12, "images_height_A": [4.97, 4.94, 4.15, 3.71, 3.7, 3.63, 3.8, 3.2, 1.68], "images_eV": [0.0, 0.0, 0.47, 0.3, 0.3, 0.66, 0.63, 1.12, 0.56], "images_cell_moment_muB": [2.0, 2.0, 0.0, 0.0, 0.0, 0.0, 0.0, 2.0, 0.0], "its_dips_relaxed": [{"minimum_eV": 0.29, "height_A": 3.71, "nearest_neighbours_A": {"Ga": [2.61], "Se": [2.67]}}]}, {"minimum_eV": 0.56, "height_A": 1.68, "nearest_neighbours_A": {"Se": [2.47], "Ga": [2.54, 2.54, 2.76]}}, {"hop": "climbed", "top_eV": 1.14, "images_height_A": [1.68, 1.26, 1.22, 0.97, 0.66], "images_eV": [0.56, 0.89, 1.0, 1.14, 0.8], "images_cell_moment_muB": [0, 0, 0, 0, 0]}, {"minimum_eV": 0.8, "height_A": 0.66, "nearest_neighbours_A": {"Se": [2.63, 2.71], "Ga": [2.67, 2.84, 2.88]}}, {"hop": "climbed", "top_eV": 1.14, "images_height_A": [0.66, 0.29, 0.0, -0.28, -0.66], "images_eV": [0.8, 1.06, 1.14, 1.06, 0.8], "images_cell_moment_muB": [0, 0, 0, 0, 0]}, {"minimum_eV": 0.8, "height_A": -0.66, "nearest_neighbours_A": {"Se": [2.63, 2.71], "Ga": [2.67, 2.84, 2.88]}}, {"hop": "a copy of another by symmetry", "top_eV": 1.14, "images_height_A": [-0.66, -0.97, -1.22, -1.26, -1.68], "images_eV": [0.8, 1.14, 1.0, 0.89, 0.56], "images_cell_moment_muB": [0, 0, 0, 0, 0]}, {"minimum_eV": 0.56, "height_A": -1.68, "nearest_neighbours_A": {"Se": [2.47], "Ga": [2.54, 2.54, 2.76]}}, {"hop": "a copy of another by symmetry", "top_eV": 1.12, "images_height_A": [-1.68, -3.2, -3.8, -3.63, -3.7, -3.71, -4.15, -4.94, -4.97], "images_eV": [0.56, 1.12, 0.63, 0.66, 0.3, 0.3, 0.47, 0.0, 0.0], "images_cell_moment_muB": [0.0, 2.0, 0.0, 0.0, 0.0, 0.0, 0.0, 2.0, 2.0], "its_dips_relaxed": [{"minimum_eV": 0.29, "height_A": -3.71, "nearest_neighbours_A": {"Ga": [2.61], "Se": [2.67]}}]}, {"minimum_eV": 0.0, "height_A": -4.97, "nearest_neighbours_A": {"Se": [2.73]}}], "higher_paths_tops_eV": [1.29, 1.43, 1.65]}, "structures": {"about": "Cartesian positions in Å, from r²SCAN+rVV10, of the guest and of 24 of the sheet's atoms about its way.", "cell": [[15.003, 0.0, 0.0], [-7.501, 12.993, 0.0], [0.0, 0.0, 19.0]], "empty": ["Ga 0.00 2.17 1.22", "Ga 0.00 2.17 -1.22", "Se 1.88 1.08 2.37", "Se 1.88 1.08 -2.37", "Se 0.00 4.33 2.37", "Se 0.00 4.33 -2.37", "Ga 1.88 -1.08 1.22", "Ga 1.88 -1.08 -1.22", "Se 3.75 -2.17 2.37", "Se 3.75 -2.17 -2.37", "Ga 3.75 2.17 1.22", "Ga 3.75 2.17 -1.22", "Se -3.75 -2.17 2.37", "Se -3.75 -2.17 -2.37", "Ga -3.75 2.17 1.22", "Ga -3.75 2.17 -1.22", "Se -1.88 1.08 2.37", "Se -1.88 1.08 -2.37", "Ga 0.00 -4.33 1.22", "Ga 0.00 -4.33 -1.22", "Ga -1.88 -1.08 1.22", "Ga -1.88 -1.08 -1.22", "Se 0.00 -2.17 2.37", "Se 0.00 -2.17 -2.37"], "landing_from_above": ["Sn -0.05 -1.70 4.94", "Ga 0.00 2.15 1.23", "Ga 0.00 2.16 -1.21", "Se 1.88 1.08 2.41", "Se 1.88 1.10 -2.39", "Se 0.00 4.33 2.38", "Se 0.00 4.33 -2.36", "Ga 1.95 -1.04 1.19", "Ga 1.90 -1.06 -1.24", "Se 3.75 -2.17 2.40", "Se 3.76 -2.17 -2.39", "Ga 3.74 2.16 1.22", "Ga 3.75 2.17 -1.22", "Se -3.75 -2.17 2.40", "Se -3.76 -2.17 -2.39", "Ga -3.74 2.16 1.22", "Ga -3.75 2.17 -1.22", "Se -1.88 1.08 2.41", "Se -1.87 1.10 -2.39", "Ga 0.00 -4.42 1.20", "Ga 0.00 -4.35 -1.23", "Ga -1.95 -1.04 1.19", "Ga -1.90 -1.06 -1.24", "Se 0.00 -2.16 2.24", "Se 0.00 -2.16 -2.34"], "top_of_the_path": ["Sn -0.41 -0.77 0.00", "Ga 0.06 2.12 1.21", "Ga 0.06 2.12 -1.21", "Se 1.95 1.04 2.37", "Se 1.95 1.04 -2.37", "Se 0.03 4.29 2.41", "Se 0.03 4.29 -2.41", "Ga 2.19 -1.15 1.24", "Ga 2.19 -1.15 -1.24", "Se 3.94 -2.25 2.50", "Se 3.94 -2.25 -2.50", "Ga 3.79 2.18 1.22", "Ga 3.79 2.18 -1.22", "Se -3.90 -2.23 2.52", "Se -3.90 -2.23 -2.52", "Ga -3.81 2.27 1.21", "Ga -3.81 2.27 -1.21", "Se -1.93 1.19 2.42", "Se -1.93 1.19 -2.42", "Ga 0.10 -4.43 1.21", "Ga 0.10 -4.43 -1.21", "Ga -2.90 -0.60 1.15", "Ga -2.90 -0.60 -1.15", "Se 0.17 -2.22 2.18", "Se 0.17 -2.22 -2.18"]}, "notes_on_the_results": {"doubts": ["The finer k-mesh moved r²SCAN+rVV10's barrier from 1.14 to 1.36 eV, so it probably depends on the cell's size too."]}, "run_times": ["relaxation with r²SCAN+rVV10 in our DFT code (4 atoms): 10 s on 8 vCPUs (AMD EPYC).", "starting structures, relaxed by the learned potential PET-MAD-S 1.6 (64 atoms): 26 s on 4 vCPUs (AMD EPYC).", "r²SCAN+rVV10 relaxations in our DFT code, with searches for lower electronic states, 21 runs (64 to 65 atoms): 45 to 1,262 s each on 16 vCPUs (AMD EPYC, AMD EPYC 9755, Intel Xeon).", "a search for resting places and paths, by the learned potential PET-MAD-S 1.6 (65 atoms): 1,135 s on 8 vCPUs (AMD EPYC).", "r²SCAN+rVV10 climbing elastic band in our DFT code, with a search for lower electronic states at its top, 16 runs (65 atoms): 457 to 3,130 s each on 16 vCPUs (AMD EPYC, Intel Xeon).", "single points in our DFT code, with searches for lower electronic states, by r²SCAN+rVV10, rev-vdW-DF2, RPBE, 4 runs (1 to 65 atoms): 136 to 2,306 s each on 16 vCPUs (AMD EPYC, Intel Xeon).", "HSE06+rVV10 single point in our DFT code, started from r²SCAN+rVV10's, with searches for lower electronic states, 2 runs (65 atoms): 38 to 48 s each on one H100.", "single points in our DFT code, with searches for lower electronic states, by r²SCAN+rVV10 (64 atoms): 79 s on 16 vCPUs (Intel Xeon).", "HSE06+rVV10 single point in our DFT code, started from r²SCAN+rVV10's, with searches for lower electronic states, 2 runs (1 to 64 atoms): 23 to 24 s each on one H200.", "r²SCAN+rVV10 relaxation of the solid metal in our DFT code (2 atoms): 20 s on 8 vCPUs (AMD EPYC)."]}